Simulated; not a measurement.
{"formula": "Na2HgCl4", "space_group": "Cmmm", "property": "effective masses", "method": {"name": "r²SCAN+rVV10 without spin–orbit coupling or phonons, as the bare bands' conductivity masses, averaged over each edge's carriers at 300 K", "program": "The DFT code and BoltzTraP2 26.3.1", "known_error": "In our tests against HSE06 with spin–orbit coupling, r²SCAN's mean masses were 8% off for the electrons of 12 semiconductors and 13% off for the holes of nine, which were mostly too light."}, "notes": ["A carrier's mass is the harmonic mean over directions.", "The distance to the next band is the least at one k-point, among the states within 0.1 eV of the edge.", "Spin–orbit coupling on its heavy atoms can change the masses markedly.", "Coordinates of k are in the reciprocal axes of the conventional cell.", "The remaining notes are on the crystal's structure and ground state.", "The gap of a halide in r²SCAN+rVV10 is typically 25 to 35% too narrow, by our tests."], "values": {"electron_mass_mₑ": 0.54, "electron_masses_by_direction_mₑ": {"along c": 0.49, "along b": 0.57, "along a": 0.58}, "electron_density_of_states_mass_mₑ": 0.53, "effective_density_of_conduction_states_at_300_K_per_cm3": 9.6e+18, "conduction_bottom_at": "Γ", "distance_to_the_next_conduction_band_eV": 3.59, "hole_mass_mₑ": 3.0, "hole_masses_by_direction_mₑ": {"along b": 1.9, "along c": 3.3, "along a": 5.5}, "hole_density_of_states_mass_mₑ": 6.7, "effective_density_of_valence_states_at_300_K_per_cm3": 4.4e+20, "valence_top_at": "zone-boundary point k = (0, 1, 0.5)", "distance_to_the_next_valence_band_eV": 0.0}, "structure": {"cell": {"a": 7.827, "b": 11.12, "c": 3.923}, "sites": [["Na", "4e", 0.25, 0.25, 0], ["Hg", "2c", 0.5, 0, 0.5], ["Cl", "4g", 0.2629, 0, 0], ["Cl", "4j", 0, 0.2596, 0.5]], "relaxed_in": "r²SCAN+rVV10", "starting_structure": "a calculated one, made by putting other elements into a structure from the Materials Project or the Crystallography Open Database and relaxing it with the learned potential PET-OMat"}, "ground_state": {"method": "r²SCAN+rVV10", "program": "dft", "energy_above_hull_meV_per_atom": 12, "magnetic_order": "none"}, "notes_on_the_results": {"notes": ["The valence band comes within 0.02 eV of its top at Γ too."]}, "run_times": {"this_property": ["r²SCAN+rVV10 single point with band energies, 2 runs (7 atoms, 54 k-points): 6 s (bands at 47 k-points) and 10 s (bands at 65 k-points) on 4 vCPUs (Intel Xeon).", "r²SCAN+rVV10 single point with band energies, 4 runs (7 atoms, 54 k-points): from 5 s to 14 s (both of those: bands at 320 k-points) on 16 vCPUs, summing to 45 s.", "BoltzTraP2, band interpolation and Boltzmann transport (7 atoms, 3 bands, 618 irreducible k-points): 22 s on 4 vCPUs (AMD EPYC).", "Together these used 15 vCPU-minutes."]}}